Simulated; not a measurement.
{"formula": "Ca3Si2O7", "space_group": "Ima2", "property": "spontaneous polarisation and its reversal", "method": {"name": "r²SCAN, by the Berry phase along a path from a relaxed non-polar structure, at 0 K", "program": "The DFT code, with our own scripts for that structure, the path, the branch and the barrier", "known_error": "The error of these figures isn't known, since our tests against measurement counted no such run."}, "notes": ["Of six far references that were found, DFT was given only the one that a learned potential, PET-OMat, chose after relaxing each itself. No value here is the potential's.", "References were sought only in the crystal's primitive cell. An antipolar order that needs a larger cell wasn't tried, and could lie far lower, even below the crystal.", "The search can miss a real ferroelectric, as in our tests it did NaNO₂, which reverses by turning its groups.", "The remaining notes are on the crystal's structure and ground state.", "The gap in r²SCAN is typically 20 to 30% too narrow, by our tests."], "caution": "Some of these results are doubtful; see the notes after them.", "values": {"spontaneous_polarisation_μC_per_cm2": null, "switching_barrier_upper_bound_meV_per_atom": null, "polar_well_depth_upper_bound_meV_per_atom": null, "ideal_switching_field_upper_bound_MV_per_cm": null}, "structure": {"cell": {"a": 21.97, "b": 5.084, "c": 11.436}, "sites": [["Ca", "4a", 0, 0, 0], ["Ca", "4b", 0.25, 0.0011, 0.2984], ["Ca", "8c", 0.1043, 0.5031, 0.23], ["Ca", "8c", 0.1682, 0.5032, 0.5231], ["Si", "4a", 0, 0, 0.2527], ["Si", "4b", 0.25, 0.5728, 0.1092], ["Si", "8c", 0.1004, 0.0588, 0.4204], ["O", "4b", 0.25, 0.2473, 0.6095], ["O", "4b", 0.25, 0.7078, 0.9779], ["O", "8c", 0.041, 0.1878, 0.3429], ["O", "8c", 0.0419, 0.6788, 0.6716], ["O", "8c", 0.0917, 0.1931, 0.5476], ["O", "8c", 0.0962, 0.7426, 0.4156], ["O", "8c", 0.1589, 0.1983, 0.3584], ["O", "8c", 0.1912, 0.7032, 0.176]], "relaxed_in": "r²SCAN", "starting_structure": "a measured one from the Crystallography Open Database"}, "ground_state": {"method": "r²SCAN", "program": "dft", "energy_above_hull_meV_per_atom": 1, "magnetic_order": "none"}, "notes_on_the_results": {"notes": ["This run failed a check, so its figures are only in these notes, as calculated, and aren't given as values. The route that was found is so long and so high that it says little of the crystal's own polarisation.", "The polarisation came out as 11.1 μC/cm², along +c. The polarisation is the change from the reference, a non-polar structure halfway to the reversed crystal, on the one branch that the Berry phase follows over 11 points of a path from there to the crystal, which are interpolated and not relaxed. It is the charge that this route carries, and one that moves other atoms, or turns whole molecules, can give another size or the opposite sign.", "Relaxed with its symmetry held, the reference has space group P-1, and came out 175 meV per atom above the crystal.", "With its own axes and origin, it has a = 5.407 Å, b = 11.198 Å, c = 12.532 Å, alpha = 115.59°, beta = 101.2° and gamma = 91.36°, with Ca at 2i (0.0029, 0.3966, 0.0579), Ca at 2i (0.0731, 0.2528, 0.2489), Ca at 2i (0.2624, 0.9625, 0.5805), Ca at 2i (0.2658, 0.5762, 0.4918), Ca at 2i (0.3788, 0.2818, 0.7652), Ca at 2i (0.4797, 0.1384, 0.9523), Si at 1a (0, 0, 0), Si at 1e (0.5, 0.5, 0), Si at 2i (0.1131, 0.954, 0.2419), Si at 2i (0.2386, 0.222, 0.4762), Si at 2i (0.4952, 0.6068, 0.789), O at 2i (0.0853, 0.1117, 0.3358), O at 2i (0.12, 0.3558, 0.479), O at 2i (0.1478, 0.1585, 0.5584), O at 2i (0.1643, 0.9598, 0.1179), O at 2i (0.1683, 0.1128, 0.7799), O at 2i (0.1991, 0.4266, 0.9217), O at 2i (0.1993, 0.6244, 0.785), O at 2i (0.2116, 0.936, 0.9236), O at 2i (0.3014, 0.2561, 0.1146), O at 2i (0.355, 0.9102, 0.3062), O at 2i (0.4017, 0.6617, 0.0441), O at 2i (0.4205, 0.507, 0.1671), O at 2i (0.4369, 0.4232, 0.3425) and O at 2i (0.4604, 0.7713, 0.517).", "From the reference to the crystal, the crystal's sites move along the polarisation by Ca1 −0.18, Ca2 +0.14, Ca3 −0.13, Ca4 −0.42, Si1 +0.47, Si2 +0.21, Si3 +0.22, O1 −0.21, O2 −0.12, O3 +0.33, O4 +0.08, O5 +0.03, O6 0.00, O7 −0.13 and O8 −0.15 Å, measured from the mean of the O atoms. The largest shift in any direction is 2.62 Å, of Ca.", "Barrier to reversal: at most 447 meV per atom, at 47% of the way from the crystal to the reference. The points between the two are interpolated and not relaxed, so the hump may be far smaller or absent on a better path, and another route could be easier. Without the hump, the barrier would be the reference's own height.", "No switching field is given, since the polarisation, as interpolated over 8 even steps, grows only slowly along part of the path, or falls there.", "The path has a gap at every point that was calculated, and the reference's is 3.15 eV.", "The search found only far references, which take a large shear, or a shift of over 1.2 Å for some atom or 0.56 Å as a root mean square. A real crystal may well not switch by so long a route.", "A path with a barrier of over 300 meV per atom doesn't show that a field could reverse the crystal."]}, "run_times": {"this_property": ["The learned potential PET-OMat, screening of polarisation-switching paths (48 atoms, 6 paths): 2.4 min on 4 vCPUs (AMD EPYC).", "r²SCAN relaxation, 2 runs (48 atoms, 16 k-points): 21 s (2 steps) and 53 s (12 steps) on 16 vCPUs (Intel Xeon).", "r²SCAN single point (48 atoms, 63 k-points): 40 s on 16 vCPUs (Intel Xeon).", "r²SCAN single point with band energies, 2 runs (48 atoms, 16 k-points): 28 s (bands at 37 k-points) and 65 s (bands at 81 k-points) on 16 vCPUs (Intel Xeon).", "r²SCAN single point with Berry-phase polarisation, 11 runs (48 atoms, 108 k-points): 44 s to 2.8 min each on 16 vCPUs, summing to 19 min.", "Together these used 6.1 vCPU-hours."]}}